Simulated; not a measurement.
{"formula": "Ag3TaSe3S", "space_group": "R3m", "property": "relaxed structure and formation energy", "method": {"name": "r²SCAN+rVV10", "program": "dft", "known_error": "On compounds with a large volume per atom in our tests, it missed measured formation enthalpies by 0.06 eV per atom and volumes by 1.7% on average. Its competing phases and elements may have used any of our builds. Put on one zero, their energies agreed within 0.13 meV per atom in nine of ten, but about one magnetic run in fifty ended in another state."}, "notes": ["A learned potential took the relaxation's first steps, and DFT finished it. No distortion of lower symmetry was looked for, except any that an order of spins or orbitals brings, so the crystal may be unstable against one.", "The values with spin–orbit coupling rest on a further run, with no atom moved. All the others leave it out.", "The hull is built from a list of measured and predicted phases of these elements, in the same method. Most of those were relaxed by a learned potential and then loosely by DFT, which in a few left the potential's cell as it was.", "In our tests the cohesive energies of 22 transition metals missed by 0.4 eV per atom on average, and a compound carries its elements' errors in proportion.", "The formation energy is relative to fcc Ag, bcc Ta, trigonal Se and orthorhombic S₈.", "Our list of phases has no other structure of this formula, so none was compared.", "r²SCAN+rVV10 puts Cu's and Ag's filled d levels too high, so such a compound's gap is typically 0.6 to 1.1 eV too narrow, and can close."], "structure": {"cell": {"a": 8.52, "c": 10.894}, "sites": [["Ag", "9b", 0.1667, 0.8333, 0], ["Ta", "3a", 0, 0, 0.1669], ["Se", "9b", 0.1588, 0.8412, 0.2408], ["S", "3a", 0, 0, 0.9541]], "relaxed_in": "r²SCAN+rVV10", "before_relaxation": {"source": "a guess, made by putting other elements into another crystal's structure, and relaxing or resizing it with learned potentials", "space_group": "R3m", "cell": {"a": 8.7, "c": 10.936}, "sites": [["Ag", "9b", 0.1659, 0.8341, 0], ["Ta", "3a", 0, 0, 0.1673], ["Se", "9b", 0.1547, 0.8453, 0.2413], ["S", "3a", 0, 0, 0.9558]]}}, "values": {"formation_energy_eV_per_atom": -0.451, "energy_above_hull_meV_per_atom": 37, "cohesive_energy_eV_per_atom": 4.08, "band_gap_eV": 1.84, "gap_is_direct": false, "least_direct_gap_eV": 2.35, "density_g_per_cm3": 5.63, "volume_Å3_per_atom": 28.53, "magnetic_order": "none", "formation_energy_with_spin_orbit_eV_per_atom": -0.448, "band_gap_with_spin_orbit_eV": 1.82, "least_direct_gap_with_spin_orbit_eV": 2.3, "dimensions_of_bonding": 3, "is_polar": true, "nearest_neighbours_Å": {"Ta–S": 2.32, "Ta–Se": 2.48, "Ag–S": 2.51}, "neighbours": {"Ag": "1 S at 2.51 Å, 3 Se (2 at 2.61 and 1 at 2.63 Å) and 2 Ta at 3.06 Å [AgSSe₃ tetrahedron, angles 99 to 114°]", "Ta": "1 S at 2.32 Å, 3 Se at 2.48 Å and 6 Ag at 3.06 Å [TaSSe₃ tetrahedron]", "Se": "1 Ta at 2.48 Å and 3 Ag (2 at 2.61 and 1 at 2.63 Å)", "S": "1 Ta at 2.32 Å and 3 Ag at 2.51 Å"}, "lowest_mixture_of_other_formulas": [{"formula": "Ag2Se", "space_group": "P2_12_12_1", "share_of_atoms": 0.531, "formation_energy_eV_per_atom": -0.125, "structure_is_from": "the Materials Project"}, {"formula": "TaSe3", "space_group": "P2_1/m", "share_of_atoms": 0.25, "formation_energy_eV_per_atom": -0.762, "structure_is_from": "the Materials Project"}, {"formula": "AgTa4S8", "space_group": "P6_3/mmc", "share_of_atoms": 0.203, "formation_energy_eV_per_atom": -1.131, "structure_is_by_analogy": true}, {"formula": "AgSe2", "space_group": "Pa-3", "share_of_atoms": 0.016, "formation_energy_eV_per_atom": -0.088, "structure_is_by_analogy": true}], "energy_above_that_mixture_meV_per_atom": 37}, "notes_on_the_results": {"notes": ["Through its 3 Se and 1 S, Ag shares edges with 2 Ta, and corners with 8 Ag (Ag–Se/S–Ag 110 to 116°). Through its 3 Se and 1 S, Ta shares edges with 6 Ag.", "The relaxed crystal is itself among the listed phases, one built by analogy with a form of Cu₃TaSe₃S.", "No moments survive from a start with parallel spins.", "The band gap is indirect, from the zone-boundary point k = (0, 0, 1.5) to Γ. The least direct gap lies at the zone-boundary point k = (0, 0, 1.5). Here k is in the reciprocal axes of the conventional cell."]}, "run_times": {"relaxation_and_ground_state": ["The learned potential PET-MAD, first guess at the structure, which DFT may not use (8 atoms): 13 s on 4 vCPUs (AMD EPYC).", "r²SCAN+rVV10 single point, 3 runs (8 atoms): from 8 s (32 k-points) to 18 s (196 k-points) on 4 vCPUs (AMD EPYC), summing to 44 s.", "r²SCAN+rVV10 relaxation (8 atoms, 54 k-points, 6 steps): 22 s on 4 vCPUs (AMD EPYC).", "r²SCAN+rVV10 single point with band energies, 2 runs (8 atoms, 54 k-points): 13 s (bands at 6 k-points) and 19 s (bands at 35 k-points) on 4 vCPUs (AMD EPYC).", "r²SCAN+rVV10+SOC single point with band energies (8 atoms, 32 k-points, bands at 8 k-points): 14 s on 16 vCPUs (AMD EPYC).", "Together these used 11 vCPU-minutes."]}}